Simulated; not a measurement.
{"formula": "Sc2As", "space_group": "Pnma", "property": "plasma frequency and Fermi velocity", "method": {"name": "r²SCAN", "program": "The DFT code and BoltzTraP2 26.3.1", "known_error": "In our tests on 28 metals, its plasma frequencies missed the measured ones by 13% in the median and were mostly too high, most of all in the magnets Fe and FeSn, at 1.7 and 2.6 times the measured."}, "notes": ["BoltzTraP2 interpolated the bands from 1008 irreducible k-points. The sums over the Fermi surface are at 300 K, without spin–orbit coupling. The plasma frequency is Drude's, unscreened. All electrons are taken to have one mean free path λ, which isn't calculated. Correlations that make electrons heavier are left out.", "These are the figures of the magnetic order that is given, and can change much with that order."], "caution": "The crystal's structure or ground state is in some doubt; see the notes after the results.", "structure": {"cell": {"a": 7.054, "b": 3.963, "c": 8.58}, "sites": [["Sc", "4c", 0.0468, 0.25, 0.1698], ["Sc", "4c", 0.1325, 0.25, 0.5592], ["As", "4c", 0.2407, 0.25, 0.8644]], "relaxed_in": "r²SCAN", "starting_structure": "a calculated one from the Alexandria database"}, "values": {"plasma_frequency_eV": 1.35, "rms_fermi_velocity_1e5_m_per_s": 1.68, "resistivity_times_mean_free_path_1e-16_ohm_m2": 53.1, "lowest_plasma_frequency_eV": 1.27, "highest_plasma_frequency_eV": 1.38, "resistivity_times_mean_free_path_along_best_axis_1e-16_ohm_m2": 51.6, "resistivity_times_mean_free_path_along_worst_axis_1e-16_ohm_m2": 54.3, "spin_polarisation_of_current_percent": 61}, "ground_state": {"method": "r²SCAN", "program": "dft", "energy_above_hull_meV_per_atom": 41, "magnetic_order": "ferromagnetic"}, "notes_on_the_results": {"notes": ["The plasma frequency is 1.38 eV along c, 1.38 along b and 1.27 along a, with a root mean square of 1.35.", "The resistivity times λ is 51.6 × 10⁻¹⁶ Ω m² along b, 53.5 along c and 54.3 along a, with a harmonic mean of 53.1.", "The mean plasma frequency is 1.21 eV for the majority spin and 0.60 eV for the minority spin, which add in squares. In these sums the two spins have 0.28 and 0.21 states per eV and atom, with root-mean-square velocities of 2.00 and 1.13 × 10⁵ m/s. With one relaxation time, the current's spin polarisation is 61%, in favour of the majority spin.", "The remaining notes are on the crystal's structure and ground state.", "Another structure of this formula, one built by analogy with a form of Sc₂Sb, in space group P4/nmm, lies 39 meV per atom below the crystal.", "DFT often gives a metal weak moments that the real one lacks, so this one's may not be real."]}, "run_times": {"this_property": ["r²SCAN single point with band energies, 8 runs (12 atoms, 400 k-points, spin-polarised): from 29 s (bands at 504 k-points) to 67 s (bands at 390 k-points) on 16 vCPUs, summing to 7.2 min.", "BoltzTraP2, band interpolation and Boltzmann transport, 4 runs (12 atoms, 16 bands): from 4 s (69 irreducible k-points) to 9 s (1,008 irreducible k-points) on 4 vCPUs (AMD EPYC), summing to 22 s.", "Together these used 2.0 vCPU-hours."]}}